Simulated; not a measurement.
{"formula": "Cs3RbK2Bi2", "space_group": "P3m1", "property": "lattice thermal conductivity", "of": {"temperature_K": 300}, "method": {"name": "the phonons' Boltzmann equation with three-phonon, four-phonon and isotope scattering, and wave-like tunnelling between branches, on forces from r²SCAN+rVV10", "program": "The DFT code, phono3py 4.13 and FourPhonon 1.3, with our own scripts for the force constants", "known_error": "In our test of r²SCAN near 300 K on 7 crystals with such strongly damped phonons, it was typically a factor of 1.4 from the measured value, and mostly too low."}, "notes": ["Cs and Rb are ordered here on sites with like surroundings, over which a real sample may mix them at random. The conductivity is the ordered model's. Scattering by disorder is left out, so the disordered alloy's may be several times lower, above all where it mixes unlike masses.", "The conductivity is a mean over directions, for the perfect lattice as it is at 0 K, whether or not that survives to this temperature.", "The force constants were fitted to the forces in 170 randomly displaced supercells, without the long-range forces of Born charges, for which the crystal's gap in r²SCAN+rVV10 is too narrow.", "The strongest bonds set the cubic forces' share, which says little of a loosely held atom.", "The carriers' medians are weighted by the heat that each mode carries, and that of the free path needn't be the product of the other two. These medians follow whichever modes still carry the heat, so more scattering can raise them.", "Branches are counted from the lowest at each wavevector.", "The phonons' mesh has 1,183 wavevectors, and a listed mode's share of the heat is that of all its equivalent wavevectors together. The modes nearest Γ also stand for the longer waves that the mesh misses, so their shares, and those of the lowest frequencies, depend on the mesh.", "Tunnelling between branches is in the conductivity, and is left out of the shares of the heat and of the medians.", "An element's sites are numbered in the order in which the structure lists them.", "Wavevectors q are in the reciprocal axes of the conventional cell.", "The vibrations are calculated without spin–orbit coupling, which can shift them with such heavy atoms.", "The remaining notes are on the crystal's structure and ground state.", "Without spin–orbit coupling, the gap in r²SCAN+rVV10 of a compound of Pb, Bi or Po can be far wider than the real one, as it is in PbTe and Bi₂Te₃.", "With spin–orbit coupling a gap in r²SCAN+rVV10 is usually too narrow, so it needn't be nearer the real one than the gap without."], "caution": "Some of these results are doubtful; see the notes after them.", "structure": {"cell": {"a": 6.277, "c": 11.902}, "sites": [["Cs", "1a", 0, 0, 0], ["Cs", "1a", 0, 0, 0.3307], ["Cs", "1b", "1/3", "2/3", 0.5007], ["Rb", "1b", "1/3", "2/3", 0.8326], ["K", "1c", "2/3", "1/3", 0.1581], ["K", "1c", "2/3", "1/3", 0.6725], ["Bi", "1a", 0, 0, 0.6694], ["Bi", "1b", "1/3", "2/3", 0.1616]], "relaxed_in": "r²SCAN+rVV10", "starting_structure": "a calculated one from the Open Quantum Materials Database"}, "values": {"conductivity_W_per_m_K": 0.42, "conductivity_by_axis_W_per_m_K": {"a": 0.4, "b": 0.4, "c": 0.44}, "isotopically_pure_conductivity_W_per_m_K": 0.42, "conductivity_in_100_nm_grains_W_per_m_K": 0.35, "conductivity_by_axis_within_one_100_nm_grain_W_per_m_K": {"a": 0.34, "b": 0.34, "c": 0.38}, "frequency_below_which_heat_is_carried_in_100_nm_grains_cm-1": {"50%": 22, "90%": 47}, "percent_of_heat_by_the_lowest_three_branches_in_100_nm_grains": 60, "lattice_thermal_diffusivity_mm2_per_s": 0.51, "isochoric_heat_capacity_MJ_per_m3_K": 0.81, "heat_carriers": {"median_free_path_nm": 10, "median_speed_km_per_s": 1.1, "median_lifetime_ps": 8.4, "percent_of_heat_capacity_that_carries_half_the_heat": 1.4}, "frequency_below_which_heat_is_carried_cm-1": {"50%": 19, "90%": 45}, "percent_of_heat_by_frequency_cm-1": {"0 to 10": 18, "10 to 20": 35, "20 to 30": 20, "30 to 40": 13, "40 to 50": 7, "50 to 60": 4, "over 60": 3}, "percent_of_heat_by_branch": {"1": 21, "2": 22, "3": 23, "4": 6, "5": 9, "6": 4, "7 to 24": 16}, "modes_that_carry_the_most_heat": [{"branch": 3, "at": "q = (1/13, 0, 0)", "equivalent_wavevectors": 6, "frequency_cm-1": 10, "speed_km_per_s": 2.2, "lifetime_ps": 35, "percent_of_heat": 5.0}, {"branch": 2, "at": "q = (1/13, 0, 0)", "equivalent_wavevectors": 6, "frequency_cm-1": 6, "speed_km_per_s": 1.3, "lifetime_ps": 65, "percent_of_heat": 3.1}, {"branch": 1, "at": "q = (1/13, 0, 0)", "equivalent_wavevectors": 6, "frequency_cm-1": 5, "speed_km_per_s": 1.0, "lifetime_ps": 92, "percent_of_heat": 2.8}, {"branch": 3, "at": "q = (1/13, 0, 1/7)", "equivalent_wavevectors": 6, "frequency_cm-1": 13, "speed_km_per_s": 2.0, "lifetime_ps": 24, "percent_of_heat": 2.4}, {"branch": 3, "at": "q = (0, 1/13, 1/7)", "equivalent_wavevectors": 6, "frequency_cm-1": 12, "speed_km_per_s": 2.0, "lifetime_ps": 22, "percent_of_heat": 2.1}, {"branch": 1, "at": "q = (0, 1/13, 1/7)", "equivalent_wavevectors": 6, "frequency_cm-1": 8, "speed_km_per_s": 1.2, "lifetime_ps": 44, "percent_of_heat": 1.6}, {"branch": 3, "at": "q = (1/13, 1/13, 1/7)", "equivalent_wavevectors": 12, "frequency_cm-1": 19, "speed_km_per_s": 2.0, "lifetime_ps": 10, "percent_of_heat": 1.6}, {"branch": 2, "at": "q = (0, 1/13, 1/7)", "equivalent_wavevectors": 6, "frequency_cm-1": 9, "speed_km_per_s": 1.4, "lifetime_ps": 32, "percent_of_heat": 1.6}], "heat_capacity_weighted_anharmonic_linewidth_percent_of_frequency": 5.0, "cubic_forces_at_classical_thermal_displacements_percent_of_harmonic": 26, "four_phonon_percent_of_heat_carrying_phonons_scattering": 15, "tunnelling_percent_of_conductivity": 19}, "ground_state": {"method": "r²SCAN+rVV10", "program": "dft", "energy_above_hull_meV_per_atom": 20, "magnetic_order": "none"}, "notes_on_the_results": {"notes": ["The conductivity would be 16% higher without four-phonon scattering, and 1% lower in the relaxation-time approximation.", "Our own correction for the longest sound waves, which phono3py's mesh samples poorly, gives 9% of the conductivity.", "The grains' walls are taken to scatter every phonon. The conductivity in grains includes 0.08 W/(m K) of tunnelling, which was calculated again with the walls' scattering added to the modes' widths. The values by axis within one grain include tunnelling.", "Tunnelling isn't calculated again for the mean values without four-phonon scattering and with one isotope of each element, but is held at 0.08 W/(m K).", "By the fitted force constants, the lowest optical mode at Γ is 24 cm⁻¹, moving the atoms mostly perpendicular to c, with 64% of its kinetic energy on Bi (36% on Bi1 and 28% on Bi2) and 25% on Cs (11% on Cs3 and 10% on Cs1); and the lowest mode of the waves that double the cell, at A, is 14 cm⁻¹, moving the atoms mostly perpendicular to c, with 48% of its kinetic energy on Cs (22% on Cs2 and 16% on Cs1) and 43% on Bi (40% on Bi2). Under 40 cm⁻¹ the fit can be off by tens of cm⁻¹, and can hide a weak instability. A mode can be low because its atoms are heavy, so these shares needn't show which atom is held most loosely.", "At 300 K its phonons are strongly damped. Heat then also shifts their frequencies, which is left out, and can change the value by a third or more.", "A separate calculation of its harmonic spectrum, by frozen waves, found no imaginary mode at its own wavevectors.", "The remaining notes are on the crystal's structure and ground state.", "Spin–orbit coupling takes the ground state's density of states at the Fermi level from 0.00 to 0.22 per eV per atom."]}, "run_times": {"this_property": ["Drawing of randomly displaced supercells: 1 s on 4 vCPUs (AMD EPYC).", "r²SCAN+rVV10 single point, 174 runs: from 12 s (24 atoms, 16 k-points) to 2.0 min (40 atoms, 36 k-points) on 16 vCPUs (Intel Xeon), summing to 95 min.", "phono3py and FourPhonon, phonon Boltzmann transport with three-phonon scattering and randomly sampled four-phonon processes, after a fit of force constants to given forces (8 atoms, 1,183 three-phonon q-points): 4.1 min on 16 vCPUs (AMD EPYC).", "Together these used 26 vCPU-hours."]}}